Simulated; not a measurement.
{"formula": "Eu2AgTe4", "space_group": "P-4m2", "property": "Bader charges", "method": {"name": "r²SCAN+rVV10, with Bader's analysis of the density", "program": "our DFT code", "known_error": "In our tests on over 100 crystals, our DFT code's and VASP's mean charges of an element differed by 0.01 e in the median, and by about 0.3 e at most, in perchlorates, where our DFT code's match a calculation with all the electrons."}, "notes": ["Sites are numbered by element in the order of the structure's list, and are given only where an element's atoms differ by 0.05 e or more.", "A Bader charge is not an oxidation state: in a salt it's usually smaller, and in an alloy it also counts how the atoms share the space.", "Our own script averages the atoms' charges, and gives any maximum of the density on a bond between two like atoms of a non-metal or metalloid to those atoms.", "Electrons between the atoms, as in an electride, count as an atom's unless the density has a maximum there.", "The values leave out spin–orbit coupling.", "The remaining notes are on the crystal's structure and ground state.", "r²SCAN puts Eu's filled 4f levels too high, which narrows the gap of a compound of divalent Eu or closes it, and its volume can be 5% too small."], "caution": "The crystal's structure or ground state is in some doubt; see the notes after the results.", "structure": {"cell": {"a": 4.458, "c": 10.46}, "sites": [["Ag", "1a", 0, 0, 0], ["Eu", "2g", 0, 0.5, 0.2538], ["Te", "1c", 0.5, 0.5, 0.5], ["Te", "1d", 0, 0, 0.5], ["Te", "2g", 0, 0.5, 0.839]], "relaxed_in": "r²SCAN+rVV10", "starting_structure": "a calculated one, made by putting other elements into a structure from the Materials Project or the Crystallography Open Database and relaxing it with the learned potential PET-OMat"}, "values": {"mean_charges_e": {"Ag": -0.04, "Eu": 1.45, "Te": -0.71}, "charges_of_unlike_sites_e": {"Te1": -0.48, "Te2": -0.48, "Te3": -0.95}, "mean_basin_volumes_Å3": {"Ag": 22.4, "Eu": 20.7, "Te": 36.0}}, "ground_state": {"method": "r²SCAN+rVV10", "program": "our DFT code", "energy_above_hull_meV_per_atom": 0, "magnetic_order": "ferromagnetic"}, "notes_on_the_results": {"notes": ["The remaining notes are on the crystal's structure and ground state.", "r²SCAN+rVV10 can choose the wrong magnetic order in a metal."]}, "run_times": {"this_property": ["Our DFT code, r²SCAN+rVV10 single point with Bader charges (7 atoms, 512 k-points, spin-polarised): 53 s on 16 vCPUs (Intel Xeon)."]}}